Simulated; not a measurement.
{"formula": "YFeRh4Ga2", "space_group": "P4/mmm", "property": "surface energy and work function", "of": {"face": "(0 0 1)", "terminations": ["2 Rh, with FeGa at 1.46 Å beneath it as cut", "YGa, with 2 Rh at 1.78 Å beneath it as cut"]}, "method": {"name": "r²SCAN on a slab", "program": "dft", "known_error": "In our r²SCAN tests on four faces of Fe and Ni, work functions were 0.25 to 1.0 eV too low, and Fe's mean surface energy matched measurement; other magnets' are untested."}, "notes": ["The slab was started in the crystal's magnetic order, and no other was tried at the face.", "The surface stress is rough: in our test on one face of a metal, it went from 0.8 to 1.9 N/m with the mesh and the thickness.", "The moments are sizes, for each element's outermost atoms, however deep those lie. Each is within a sphere whose radius is about 0.4 of its atom's shortest bond, so a change in that bond at the face changes the value by that alone.", "The cut breaks 21.7 Rh–Ga (2.79 Å) and 21.7 Y–Rh (2.79 Å) bonds per nm², for the two new faces together.", "The slab's two sides differ, so its energy and stress are their means, and any pair of numbers is in the order of the terminations.", "The slab is bare and stoichiometric. A learned potential (PET-OMat) chose its cut and starting positions, from which r²SCAN relaxed it, with its middle held. A reconstruction may have been missed, and no other thickness was tried.", "The remaining notes are on the crystal's structure and ground state.", "r²SCAN puts the magnetic metals Cr, Fe and Co too low in energy beside many of their compounds, so one that has been made can seem unstable, most of all where that element is among its competing phases.", "r²SCAN can give a metal moments that are too large, or that the real one lacks, and can choose the wrong order."], "caution": "The crystal's structure or ground state is in some doubt; see the notes after the results.", "structure": {"cell": {"a": 4.295, "c": 6.468}, "sites": [["Y", "1a", 0, 0, 0], ["Fe", "1d", 0.5, 0.5, 0.5], ["Rh", "4i", 0, 0.5, 0.2749], ["Ga", "1b", 0, 0, 0.5], ["Ga", "1c", 0.5, 0.5, 0]], "relaxed_in": "r²SCAN", "starting_structure": "a calculated one from the Open Quantum Materials Database", "slab": {"atoms": 16, "thickness_A": 12.9, "surface_cell": {"a": 4.29, "b": 4.29, "gamma": 90.0}}}, "values": {"mean_surface_energy_J_per_m2": 1.74, "work_function_eV": [4.28, 3.18], "mean_tensile_surface_stress_averaged_over_directions_N_per_m": 2.9, "outer_atoms_move_out_from_slab_middle_A": [{"Rh": -0.11}, {"Y": 0.19, "Ga": -0.28}], "moment_within_spheres_of_topmost_atoms_μB": [{"Rh": 0.68, "Fe": 3.38}, {"Rh": 0.26, "Fe": 3.36}], "their_moment_within_spheres_in_the_crystal_μB": [{"Rh": 0.34, "Fe": 3.39}, {"Rh": 0.34, "Fe": 3.39}]}, "ground_state": {"method": "r²SCAN", "program": "dft", "energy_above_hull_meV_per_atom": 35, "magnetic_order": "ferromagnetic", "kind_of_order_is_decided_in_this_method": false}, "notes_on_the_results": {"notes": ["Another cut of this face gives 1.87 J/m².", "The remaining notes are on the crystal's structure and ground state.", "The magnetic order is undecided, since the lowest states are too close to rank with confidence."]}, "run_times": {"this_property": ["The learned potential PET-OMat, first guess at the structure, which DFT may not use (8 atoms): 9 s on 4 vCPUs (AMD EPYC).", "The learned potential PET-OMat, screening and relaxations of candidate slabs, 3 runs (at most 96 atoms): from 20 s (1 face) to 4.1 min (13 faces) on 16 vCPUs, summing to 4.9 min.", "r²SCAN relaxation in a fixed cell, 4 runs (spin-polarised, cell with vacuum): from 45 s (32 atoms, 36 k-points, 5 steps) to 3.4 min (40 atoms, 30 k-points, 4 steps) on 16 vCPUs, summing to 6.3 min.", "r²SCAN single point, 8 runs (spin-polarised): from 19 s (16 atoms, 891 k-points) to 3.0 min (24 atoms, 117 k-points, cell with vacuum) on 16 vCPUs, summing to 8.8 min.", "Together these used 5.4 vCPU-hours.", "These runs were for 4 cuts of its faces together."]}}